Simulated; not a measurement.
{"formula": "ScCu", "space_group": "Pm-3m", "property": "an error bar on a formation energy", "method": {"name": "BEEF-vdW's ensemble, starting from the crystal as relaxed in r²SCAN", "program": "VASP 6.6.1", "settings": {"compare": "elements"}, "run_in": "BEEF-vdW", "as_run": ["Energies in BEEF-vdW, by VASP. Each spread is one standard deviation over its ensemble of functionals, with the structures and densities held.", "The crystal was relaxed again in BEEF-vdW, without spin, as its ground state had no moments, and its volume grew by 3.3%."], "by_quantity": ["formation energy: BEEF-vdW, with its ensemble's spread"], "in_general": "The crystal, its elements and competing phases are relaxed in BEEF-vdW, a trained functional with an ensemble of variants (Wellendorff et al., 2012). Of our 124 nonmagnetic compounds, 65% had a measured enthalpy within one spread. BEEF-vdW's formation enthalpies were 0.18 eV per atom too shallow for insulators, 0.12 for carbides, nitrides and borides, and about right for intermetallics. The spread misses errors that all variants share, as in NiO. VASP gives the energies, their parts, forces and stresses, and ASE makes the ensemble's members from the parts. Our own scripts step the structures to their minima, take differences between phases, and work out the members' spread and shares."}, "notes": ["Energies in BEEF-vdW, by VASP. Each spread is one standard deviation over its ensemble of functionals, with the structures and densities held.", "It wasn't set against any competing phase."], "values": {"formation_energy_in_BEEF-vdW_in_eV_per_atom": -0.291, "spread_of_the_formation_energy_over_BEEF-vdW's_ensemble_in_eV_per_atom": 0.068}, "structure": {"cell": {"a": 3.236}, "sites": [["Sc", "1a", 0, 0, 0], ["Cu", "1b", 0.5, 0.5, 0.5]], "relaxed_in": "r²SCAN", "starting_structure": "a measured one from the Crystallography Open Database"}, "notes_on_the_results": {"notes": ["The crystal was relaxed again in BEEF-vdW, without spin, as its ground state had no moments, and its volume grew by 3.3%.", "Formation energy: −0.291 eV per atom, with a spread of 0.068, from hcp Sc (space group P6_3/mmc, ferromagnetic in BEEF-vdW, unlike the real metal) and fcc Cu (space group Fm-3m)."], "on_the_method": {"uncertainty_of_the_calculation": {"formation energy": "0.07 eV per atom"}}}, "run_times": {"this_calculation": ["VASP, BEEF-vdW single point (2 atoms, 128 k-points, light settings): 8 s on 16 vCPUs (Intel Xeon).", "The learned potential PET-OMat, finite-difference Hessian to precondition DFT's relaxation, 2 runs (2 atoms): 8 to 9 s each on 4 vCPUs (Intel Xeon).", "VASP, BEEF-vdW relaxation, 2 runs (2 atoms, 3 steps): 42 s (1,372 k-points) and 63 s (3,456 k-points) on 16 vCPUs (AMD EPYC).", "VASP, BEEF-vdW single point with its error ensemble, 3 runs: from 12 s (1 atom, 20×20×20 k-mesh) to 95 s (2 atoms, 2,560 k-points, spin-polarised) on 16 vCPUs (AMD EPYC), summing to 2.2 min.", "Together these used 67 vCPU-minutes."]}}